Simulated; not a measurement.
{"formula": "Ta2WAu", "space_group": "Cmmm", "property": "plasma frequency and Fermi velocity", "method": {"name": "r²SCAN", "program": "The DFT code and BoltzTraP2 26.3.1", "known_error": "In our tests on 28 metals, its plasma frequencies missed the measured ones by 13% in the median and were mostly too high, most of all in the magnets Fe and FeSn, at 1.7 and 2.6 times the measured."}, "notes": ["BoltzTraP2 interpolated the bands from 3364 irreducible k-points. The sums over the Fermi surface are at 300 K, without spin–orbit coupling. The plasma frequency is Drude's, unscreened. All electrons are taken to have one mean free path λ, which isn't calculated. Correlations that make electrons heavier are left out."], "structure": {"cell": {"a": 3.329, "b": 4.486, "c": 9.16}, "sites": [["Ta", "4k", 0, 0, 0.2459], ["W", "2b", 0.5, 0, 0], ["Au", "2c", 0.5, 0, 0.5]], "relaxed_in": "r²SCAN", "starting_structure": "a calculated one from the Alexandria database"}, "values": {"plasma_frequency_eV": 5.44, "rms_fermi_velocity_1e5_m_per_s": 6.3, "resistivity_times_mean_free_path_1e-16_ohm_m2": 11.6, "lowest_plasma_frequency_eV": 3.9, "highest_plasma_frequency_eV": 6.17, "resistivity_times_mean_free_path_along_best_axis_1e-16_ohm_m2": 9.46, "resistivity_times_mean_free_path_along_worst_axis_1e-16_ohm_m2": 20.5}, "ground_state": {"method": "r²SCAN", "program": "dft", "energy_above_hull_meV_per_atom": 95, "magnetic_order": "none"}, "notes_on_the_results": {"notes": ["The plasma frequency is 6.17 eV along b, 5.96 along a and 3.90 along c, with a root mean square of 5.44. On their own k-mesh, these sums have 0.49 states per eV and atom at the Fermi level.", "The resistivity times λ is 9.46 × 10⁻¹⁶ Ω m² along a, 9.53 along b and 20.5 along c, with a harmonic mean of 11.6."]}, "run_times": {"this_property": ["r²SCAN single point with band energies, 5 runs (4 atoms, 648 k-points): from 19 s (bands at 320 k-points) to 25 s (bands at 500 k-points) on 4 vCPUs (AMD EPYC), summing to 1.8 min.", "r²SCAN single point with band energies, 3 runs (4 atoms, 648 k-points): from 7 s to 16 s (both of those: bands at 1,682 k-points) on 16 vCPUs, summing to 33 s.", "BoltzTraP2, band interpolation and Boltzmann transport, 3 runs (4 atoms, 5 bands): from 12 s (500 irreducible k-points) to 23 s (1,263 irreducible k-points) on 4 vCPUs (AMD EPYC), summing to 51 s.", "BoltzTraP2, band interpolation and Boltzmann transport (4 atoms, 5 bands, 3,364 irreducible k-points): 41 s on 32 vCPUs (AMD EPYC).", "Together these used 41 vCPU-minutes."]}}